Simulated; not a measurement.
{"formula": "Ba3SrNb2O9", "space_group": "P6_3/m", "property": "effective masses", "method": {"name": "r²SCAN without spin–orbit coupling or phonons, as the bare bands' conductivity masses, averaged over each edge's carriers at 300 K", "program": "The DFT code and BoltzTraP2 26.3.1", "known_error": "We have no test on bands as narrow as its holes', whose masses depend strongly on the functional, and whose real carriers often hop as small polarons, while in our tests the electrons' masses of 12 semiconductors were 8% off HSE06's."}, "notes": ["A carrier's mass is the harmonic mean over directions.", "The distance to the next band is the least at one k-point, among the states within 0.1 eV of the edge.", "Coordinates of k are in the reciprocal axes of the conventional cell.", "The remaining notes are on the crystal's structure and ground state.", "In a wide-gap oxide of Ti, V, Nb, Ta, Mo or W, the gap in r²SCAN is typically 0 to 15% below the measured edge of absorption, by our tests."], "structure": {"cell": {"a": 6.077, "c": 15.499}, "sites": [["Ba", "2a", 0, 0, 0.25], ["Ba", "4f", "1/3", "2/3", 0.122], ["Sr", "2b", 0, 0, 0], ["Nb", "4f", "1/3", "2/3", 0.654], ["O", "6h", 0.4754, 0.0425, 0.25], ["O", "12i", 0.1156, 0.354, 0.5993]], "relaxed_in": "r²SCAN", "starting_structure": "a measured one from the Crystallography Open Database"}, "values": {"electron_mass_mₑ": 2.7, "electron_masses_by_direction_mₑ": {"in the ab plane": 3.1, "along c": 2.2}, "electron_density_of_states_mass_mₑ": 2.8, "effective_density_of_conduction_states_at_300_K_per_cm3": 1.2e+20, "conduction_bottom_at": "Γ", "distance_to_the_next_conduction_band_eV": 0.0, "hole_mass_mₑ": 11, "hole_masses_by_direction_mₑ": {"in the ab plane": 8.2, "along c": 36}, "hole_density_of_states_mass_mₑ": 18, "effective_density_of_valence_states_at_300_K_per_cm3": 1.9e+21, "valence_top_at": "near k = (0.09, 0.06, 0)", "distance_to_the_next_valence_band_eV": 0.0}, "ground_state": {"method": "r²SCAN", "program": "dft", "energy_above_hull_meV_per_atom": 0, "magnetic_order": "none"}, "notes_on_the_results": {"notes": ["The valence band comes within 0.02 eV of its top at Γ too."]}, "run_times": {"this_property": ["r²SCAN single point with band energies, 6 runs (30 atoms, 32 k-points): from 7 s (bands at 18 k-points) to 63 s (bands at 320 k-points) on 16 vCPUs (AMD EPYC), summing to 2.9 min.", "r²SCAN single point with band energies (30 atoms, 32 k-points, bands at 1 k-point): 13 s on 4 vCPUs (AMD EPYC).", "BoltzTraP2, band interpolation and Boltzmann transport (30 atoms, 14 bands, 253 irreducible k-points): 21 s on 4 vCPUs (AMD EPYC).", "Together these used 48 vCPU-minutes."]}}